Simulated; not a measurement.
{"formula": "Ni2ZrSn", "space_group": "Fm-3m", "property": "the elastic constants, and the bulk, shear and Young's moduli, in a hybrid", "method": {"name": "small strains in a hybrid, starting from the crystal as relaxed in r²SCAN0", "program": "dft", "run_in": "r²SCAN0", "as_run": ["The DFT code strained the relaxed crystal in r²SCAN0. Its stresses are corrected for a coarse k-mesh by runs of r²SCAN. r²SCAN has next to no gap there, so that correction is rough. With unscreened exchange a metal's shear constants may be further off."], "in_general": "The crystal is strained slightly along each independent direction, in the hybrid that relaxed it and its own magnetic order. Each cell's atoms are relaxed on a coarse k-mesh, and r²SCAN's change of stress on a fine one corrects for that, except in a magnetic or correlated insulator, or where a strain nearly closes r²SCAN's gap. The moduli are Hill's means at 0 K. The DFT code relaxes the crystal and each strained cell's atoms, and gives the stresses. Our own scripts combine them and fit the constants.", "caveats": ["Those differ slightly, which adds to the error of any difference between the runs, and can by itself fail a check."]}, "caution": "Some of these results are doubtful; see the notes after them.", "values": {"bulk_modulus_in_GPa": 172, "shear_modulus_in_GPa": 63, "Young's_modulus_in_GPa": 167}, "structure": {"cell": {"a": 6.227}, "sites": [["Ni", "8c", 0.25, 0.25, 0.25], ["Zr", "4a", 0, 0, 0], ["Sn", "4b", 0.5, 0.5, 0.5]], "relaxed_in": "r²SCAN0", "starting_structure": "a measured one from the Crystallography Open Database"}, "notes_on_the_results": {"notes": ["The DFT code strained the relaxed crystal in r²SCAN0. Its stresses are corrected for a coarse k-mesh by runs of r²SCAN. r²SCAN has next to no gap there, so that correction is rough. With unscreened exchange a metal's shear constants may be further off.", "Elastic constants in GPa (atoms relaxed under strains of about 2%): C₁₁ = 221, C₁₂ = 147, C₄₄ = 89.3.", "A polycrystal, by Hill's mean: bulk modulus 172 GPa, shear modulus 62.6 GPa, Young's modulus 167 GPa, Poisson's ratio 0.34.", "With 512 k-points on the coarse mesh in place of 343, the bulk and shear moduli are 172 and 67.1 GPa, and single strains' stiffnesses move by up to 20%.", "Held at the hybrid's lattice and not its own, and with its atoms relaxed, r²SCAN gives a bulk modulus of 176 GPa and a shear modulus of 58.0 GPa."], "on_the_method": {"caveats": ["With 512 k-points on the coarse mesh in place of 343, the bulk and shear moduli are 172 and 67.1 GPa, and single strains' stiffnesses move by up to 20%."]}}, "run_times": {"this_calculation": ["r²SCAN relaxation in a fixed cell for the elastic constants, 3 runs (4 atoms, 17×17×17 k-mesh): from 10 s (1 step) to 60 s (3 steps) on 16 vCPUs (AMD EPYC), summing to 97 s.", "r²SCAN0 relaxation in a fixed cell for the elastic constants, 2 runs (4 atoms, 7×7×7 k-mesh, 3 steps): 1.9 to 2.8 min each on 16 vCPUs.", "r²SCAN single point for the elastic constants, 4 runs (4 atoms): from 4 s (7×7×7 k-mesh) to 5 s (8×8×8 k-mesh) on 4 vCPUs (AMD EPYC), summing to 17 s.", "r²SCAN single point for the elastic constants, 2 runs (4 atoms, 17×17×17 k-mesh): 24 to 25 s each on 4 vCPUs (AMD EPYC).", "r²SCAN0 single point for the elastic constants, 2 runs (4 atoms, 8×8×8 k-mesh): 97 s to 2.0 min each on 16 vCPUs.", "Together these used 2.7 vCPU-hours."]}}